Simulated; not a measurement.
{"reaction": "Mo(NMe2)6 → MoH(NMe2)5 + MeN=CH2", "what": "β-Hydride elimination from NMe2 in hexakis(dimethylamido)molybdenum, in the gas", "ligands": {"NMe2": "dimethylamido"}, "about": "Each species is calculated as one uncharged molecule in vacuum, in its lowest form found, whatever its form in a real solid, liquid or vapour. Molecules are chosen to fill series, and some have never been made.", "series": ["β-Hydride elimination from X in MoX6, in the gas"], "method": {"program": "The DFT code, in Gaussian basis sets, with all electrons and scalar relativity (X2C).", "structures": "Shapes, conformers and spins were searched with the learned potential OrbMol-v2. The lowest few of each spin were then relaxed in PBE0-D3(BJ), which also gave the harmonic vibrations. That used x2c-TZVPPall on C and H, and the energies' basis on other atoms.", "energies": "Single points on those structures, each with a search for lower electronic states, in x2c-TZVPPall (quadruple zeta from K on) with added diffuse functions, and with no counterpoise correction. Open shells are unrestricted, and so is a singlet where that lowers it. Each species has the spin that is lowest in ωB97M-V, which is the main method. ωB97M(2) is a double hybrid.", "thermal_terms": "An ideal gas at 1 bar, of rigid rotors with PBE0-D3(BJ)'s unscaled harmonic vibrations. The entropy of modes under about 100 cm⁻¹ is damped by Grimme's formula. Only one conformer counts, so entropies and free energies of floppy molecules are rough. All the methods share these terms, and the spin–orbit shift.", "charges_and_bond_orders": "Intrinsic charges and spin populations come from the DFT code's own form of intrinsic atomic orbitals, and bond orders are Wiberg–Mayer indices in similar orbitals.", "spin_orbit_coupling": "Its shift is that of self-consistent two-component PBE0, in a triple-zeta basis with spin–orbit core potentials on heavy atoms. A light degenerate radical has its first-order lowering instead, and a free F, Cl or Br atom has its hydride's shift plus that lowering (an atom's from the DFT code's built-in PBE atom)."}, "check_against_measurements": "This kind of step is unchecked, as the check had no such case. On 16 measured enthalpies of reductive elimination (of H2, CH4, SiH4 or a halogen, mostly from groups 13 and 14), ωB97M-V is off by a mean of 11 kJ/mol (3.7%), and passes the marks that were set beforehand.", "check_of_the_search": "Of 139 random reactions that were searched again, with 2.5 times the effort and other random starts, 0 of 263 species and 2 of 32 saddles came out over 4 kJ/mol lower. The largest fall in a barrier was 41 kJ/mol (13%). The reaction enthalpies moved by a mean of 0.1 kJ/mol (0.04%). That leaves out 1 whose repeat hadn't ended.", "products_less_reactants": {"enthalpy_at_298_K_kJ_per_mol": {"ωB97M-V": 152.2, "PBE0-D3(BJ)": 175.5, "r²SCAN-D4": 176.5, "ωB97M(2)": 182.8}, "agreement": "The 4 values agree on its sign. They span 31 kJ/mol, or 20% of ωB97M-V's.", "its_parts_kJ_per_mol": {"ωB97M-V electronic energy": 169.9, "spin–orbit shift": 0.0, "PBE0-D3(BJ) zero-point energy": -21.8, "heating to 298 K": 4.1}, "PBE0-D3(BJ)_entropy_at_298_K_J_per_mol_K": 230, "ωB97M-V_Gibbs_energy_at_1_bar_kJ_per_mol": {"298 K": 84, "500 K": 39, "700 K": -5}, "D3(BJ)_dispersion's_part_of_PBE0's_value_kJ_per_mol": 34.5}, "barrier": {"path": "One step, in the reactant's spin, in which a hydrogen moves from the ligand's β carbon to the centre, through a four-membered ring. No other mechanism was searched, and one may be faster.", "search": "It's the lowest found in 48 tries with the learned potential OrbMol-v2, refined in ωB97M-V. It was followed downhill to both sides in ωB97M-V too.", "check_against_measurements": "This reaction counts as unchecked, as the check had too few cases like it. A check on 9 measured activation energies (of β-hydride elimination from alkyls of B, Al and Ga, and of the decay of SiH4, Si2H6 and GeH4) missed its marks, as only 5 gave a saddle in PBE0. With ωB97M-V added for such saddles, 9 of the same cases give one, and ωB97M-V is off by a mean of 10 kJ/mol (6.3%), and most on Si2H6, whose saddle lies under its products. Its changes between like molecules are 83% off, and too few are clear for a verdict.", "notes": ["PBE0-D3(BJ) gave no saddle here that could be followed down to both sides, so for this barrier the structures and vibrations of the saddle and the reactants are ωB97M-V's."], "from_the_separate_reactants_to_the_saddle_without_tunnelling": {"enthalpy_at_298_K_kJ_per_mol": {"ωB97M-V": 223.0, "PBE0-D3(BJ)": 236.5, "r²SCAN-D4": 232.7, "ωB97M(2)": 248.8}, "agreement": "The 4 values agree on its sign. They span 26 kJ/mol, or 12% of ωB97M-V's.", "its_parts_kJ_per_mol": {"ωB97M-V electronic energy": 232.9, "spin–orbit shift": -0.1, "ωB97M-V zero-point energy": -6.3, "heating to 298 K": -3.5}, "ωB97M-V_entropy_at_298_K_J_per_mol_K": -6, "ωB97M-V_Gibbs_energy_at_1_bar_kJ_per_mol": {"298 K": 225, "500 K": 225, "700 K": 225}, "D3(BJ)_dispersion's_part_of_PBE0's_value_kJ_per_mol": -2.5}, "saddle_in_ωB97M-V_with_PBE0's_charges_and_orders": {"imaginary_wavenumber_cm⁻¹": 312, "breaking": [{"bond": "C–H", "length_Å": 1.618, "order": 0.28}, {"bond": "Mo–N", "length_Å": 2.695, "order": 0.28}], "forming": [{"bond": "Mo–H", "length_Å": 1.675, "order": 0.55}], "moving_hydrogen's_intrinsic_charge_e": -0.02, "centre's_intrinsic_charge_e": 1.36, "atoms_Å": "Mo 0.000 0.000 0.000; C -0.870 -2.926 0.923; N -0.831 -1.880 -0.095; C -1.413 -2.475 -1.290; H -0.463 -3.864 0.525; H -1.905 -3.144 1.219; H -0.308 -2.650 1.805; H -1.682 -1.722 -2.024; H -2.320 -3.029 -1.019; H -0.741 -3.202 -1.768; C -3.072 0.245 -0.205; N -1.811 0.866 0.154; C -2.069 2.235 0.548; H -3.836 0.432 0.561; H -2.964 -0.827 -0.325; H -3.457 0.662 -1.146; H -2.649 2.286 1.482; H -1.150 2.797 0.676; H -2.666 2.752 -0.215; C 0.634 -0.969 -2.782; N -0.112 -0.036 -1.961; C -0.686 1.030 -2.751; H 1.431 -0.465 -3.344; H 1.094 -1.744 -2.175; H -0.018 -1.449 -3.521; H 0.082 1.667 -3.209; H -1.326 1.656 -2.137; H -1.283 0.607 -3.568; C -1.983 -0.598 2.828; N -0.555 -0.594 2.570; C 0.056 0.533 2.702; H -2.396 0.405 2.984; H -2.171 -1.199 3.720; H -2.508 -1.066 1.999; H 0.094 1.155 1.209; H 1.141 0.545 2.742; H -0.454 1.430 3.071; C 2.906 -0.236 1.038; N 1.767 -0.884 0.411; C 2.058 -2.308 0.361; H 3.069 -0.624 2.054; H 2.769 0.837 1.099; H 3.826 -0.437 0.477; H 2.061 -2.764 1.359; H 1.338 -2.836 -0.255; H 3.056 -2.463 -0.066; C 2.053 1.810 -1.439; N 1.117 1.710 -0.330; C 1.400 2.855 0.523; H 1.928 1.009 -2.152; H 1.954 2.771 -1.958; H 3.087 1.757 -1.068; H 1.173 3.792 -0.001; H 0.822 2.850 1.446; H 2.463 2.910 0.799"}}, "rates": {"method": "Transition-state theory for this one path, with no tunnelling or recrossing. It's capped where the step or its reverse would outrun the collisions of hard spheres 5 Å across. It's the forward rate alone, in the high-pressure limit, so a small molecule at a reactor's pressure can be far slower, and a surface far faster. The rates aren't checked against measurements, and an error of 10 kJ/mol changes one 8-fold at 300 °C. The methods share their entropies, whose error can be tenfold too, and isn't in the spread.", "200 °C": {"log10_of_the_rate_per_s": {"ωB97M-V": -11.8, "PBE0-D3(BJ)": -13.3, "r²SCAN-D4": -12.9, "ωB97M(2)": -14.7}, "spread_across_methods_in_powers_of_ten": 2.8, "in_ωB97M-V": {"set_by": "the saddle", "ΔH_kJ_per_mol": 222, "log10_of_the_prefactor_of_exp(−ΔH/RT)_per_s": 12.7}}, "300 °C": {"log10_of_the_rate_per_s": {"ωB97M-V": -7.4, "PBE0-D3(BJ)": -8.6, "r²SCAN-D4": -8.3, "ωB97M(2)": -9.8}, "spread_across_methods_in_powers_of_ten": 2.4, "in_ωB97M-V": {"set_by": "the saddle", "ΔH_kJ_per_mol": 221, "log10_of_the_prefactor_of_exp(−ΔH/RT)_per_s": 12.7}}, "400 °C": {"log10_of_the_rate_per_s": {"ωB97M-V": -4.3, "PBE0-D3(BJ)": -5.4, "r²SCAN-D4": -5.1, "ωB97M(2)": -6.3}, "spread_across_methods_in_powers_of_ten": 2.0, "in_ωB97M-V": {"set_by": "the saddle", "ΔH_kJ_per_mol": 221, "log10_of_the_prefactor_of_exp(−ΔH/RT)_per_s": 12.8}}}, "species": [{"species": "Mo(NMe2)6", "name": "hexakis(dimethylamido)molybdenum", "formula": "C12H36MoN6", "spin": "singlet", "starts_relaxed": {"by the learned potential": 48, "by DFT, until clearly higher": 1}, "in_PBE0-D3(BJ)": {"bonds_to_the_centre": [{"ligand": "NMe2", "count": 6, "distances_Å": {"Mo–N": 2.02}, "bond_order": 0.85, "relaxed_force_constant_N_per_m": 261, "ligand's_intrinsic_charge_e": -0.25}], "angles_degrees": {"N–Mo–N": [90, 180]}, "centre's_charge_e": {"intrinsic": 1.5, "Bader": 2.44}, "dipole_moment_D": 0.0, "highest_filled_level_eV": -5.58, "orbital_gap_eV": 3.99, "zero_point_energy_kJ_per_mol": 1297.7, "entropy_at_298_K_J_per_mol_K": 705, "strongest_harmonic_infrared_bands_[cm⁻¹,km/mol]": [[548, 362], [989, 931], [1248, 194], [2967, 1962], [2995, 505]], "atoms_Å": "Mo 0.000 0.000 0.000; C -1.399 -2.573 1.012; N -0.885 -1.813 -0.103; C -1.116 -2.580 -1.304; H -0.907 -3.554 1.083; H -2.473 -2.778 0.890; H -1.252 -2.044 1.947; H -0.747 -2.058 -2.179; H -2.188 -2.785 -1.443; H -0.622 -3.562 -1.247; C -3.068 0.218 -0.375; N -1.800 0.891 -0.222; C -2.046 2.313 -0.255; H -3.767 0.504 0.426; H -2.945 -0.859 -0.359; H -3.555 0.502 -1.320; H -2.739 2.613 0.546; H -1.124 2.872 -0.143; H -2.524 2.610 -1.200; C 1.386 -0.522 -2.722; N 0.244 -0.006 -2.006; C -0.693 0.505 -2.978; H 1.858 0.263 -3.333; H 2.128 -0.923 -2.040; H 1.088 -1.316 -3.423; H -0.235 1.296 -3.591; H -1.576 0.909 -2.496; H -1.005 -0.283 -3.680; C -1.385 0.523 2.722; N -0.244 0.006 2.005; C 0.693 -0.506 2.977; H -2.128 0.923 2.039; H -1.087 1.318 3.421; H -1.857 -0.261 3.333; H 1.576 -0.909 2.495; H 0.235 -1.297 3.590; H 1.005 0.282 3.680; C 3.068 -0.219 0.373; N 1.800 -0.891 0.221; C 2.046 -2.313 0.256; H 3.554 -0.500 1.319; H 2.945 0.858 0.354; H 3.767 -0.507 -0.427; H 2.527 -2.609 1.201; H 1.124 -2.873 0.146; H 2.737 -2.615 -0.546; C 1.397 2.573 -1.012; N 0.885 1.813 0.103; C 1.118 2.580 1.304; H 1.249 2.044 -1.947; H 0.904 3.555 -1.082; H 2.472 2.779 -0.891; H 0.623 3.561 1.250; H 0.752 2.056 2.181; H 2.190 2.786 1.441"}}, {"species": "MoH(NMe2)5", "name": "pentakis(dimethylamido)hydridomolybdenum", "formula": "C10H31MoN5", "spin": "singlet", "starts_relaxed": {"by the learned potential": 40, "by DFT, until clearly higher": 2}, "in_PBE0-D3(BJ)": {"bonds_to_the_centre": [{"ligand": "H", "count": 1, "distances_Å": {"Mo–H": 1.746}, "bond_order": 0.63, "relaxed_force_constant_N_per_m": 164, "ligand's_intrinsic_charge_e": -0.33}, {"ligand": "NMe2", "count": 2, "distances_Å": {"Mo–N": 1.973}, "bond_order": 0.96, "relaxed_force_constant_N_per_m": 269, "ligand's_intrinsic_charge_e": -0.17}, {"ligand": "NMe2", "count": 2, "distances_Å": {"Mo–N": 2.008}, "bond_order": 0.9, "relaxed_force_constant_N_per_m": 218, "ligand's_intrinsic_charge_e": -0.21}, {"ligand": "NMe2", "count": 1, "distances_Å": {"Mo–N": 2.053}, "bond_order": 0.76, "relaxed_force_constant_N_per_m": 231, "ligand's_intrinsic_charge_e": -0.32}], "angles_degrees": {"H–Mo–N": [77, 87, 180], "N–Mo–N": [89, 90, 93, 103, 155, 173]}, "centre's_charge_e": {"intrinsic": 1.43, "Bader": 2.34}, "dipole_moment_D": 0.99, "highest_filled_level_eV": -5.08, "orbital_gap_eV": 3.44, "zero_point_energy_kJ_per_mol": 1096.6, "entropy_at_298_K_J_per_mol_K": 675, "strongest_harmonic_infrared_bands_[cm⁻¹,km/mol]": [[990, 650], [1744, 324], [2969, 568], [2978, 725], [3013, 289]], "atoms_Å": "Mo 0.000 0.000 0.000; H -0.448 -1.590 0.563; C -2.796 -1.191 -0.512; N -1.737 -0.297 -0.888; C -2.002 0.318 -2.168; H -2.679 -1.505 0.521; H -2.807 -2.093 -1.142; H -3.773 -0.703 -0.636; H -2.867 0.991 -2.091; H -1.151 0.898 -2.517; H -2.243 -0.430 -2.936; C 2.338 -0.935 -1.655; N 0.900 -0.927 -1.537; C 0.337 -1.923 -2.408; H 2.638 -0.808 -2.704; H 2.787 -0.132 -1.075; H 2.764 -1.890 -1.315; H 0.584 -1.722 -3.460; H -0.742 -1.970 -2.300; H 0.740 -2.919 -2.170; C -0.793 0.306 2.982; N -0.960 0.713 1.613; C -2.193 1.450 1.473; H 0.104 -0.293 3.102; H -1.648 -0.302 3.313; H -0.738 1.173 3.654; H -2.304 1.847 0.466; H -2.219 2.292 2.178; H -3.066 0.820 1.696; C 1.955 -1.793 1.570; N 1.516 -0.486 1.166; C 2.246 0.548 1.860; H 1.647 -2.022 2.602; H 3.052 -1.854 1.542; H 1.535 -2.553 0.918; H 3.299 0.542 1.546; H 1.837 1.534 1.655; H 2.233 0.394 2.948; C 0.423 3.089 0.100; N 0.527 1.870 -0.663; C 1.061 2.177 -1.967; H 0.013 2.890 1.089; H 1.408 3.565 0.223; H -0.219 3.825 -0.405; H 2.047 2.658 -1.893; H 1.160 1.272 -2.564; H 0.409 2.880 -2.507"}}, {"species": "MeN=CH2", "name": "N-methylmethanimine", "formula": "C2H5N", "smiles": "C=NC", "spin": "singlet"}], "run_times": ["search over shapes, conformers and spins, with the learned potential OrbMol-v2, 3 runs (8 to 55 atoms): 23 to 996 s each on 4 vCPUs (AMD EPYC).", "PBE0-D3(BJ) relaxations and vibrations, in the DFT code (55 atoms): 1,034 s on 32 vCPUs (AMD EPYC).", "single points in four functionals, with PBE0's charges and bond orders, in the DFT code, 3 runs (55 atoms): 374 to 581 s each on 32 vCPUs (AMD EPYC).", "PBE0-D3(BJ) relaxations and vibrations, in the DFT code (47 atoms): 1,326 s on 16 vCPUs (AMD EPYC).", "single points in four functionals, with PBE0's charges and bond orders, in the DFT code (47 atoms): 693 s on 16 vCPUs (AMD EPYC).", "PBE0-D3(BJ) relaxations and vibrations, in the DFT code (8 atoms): 34 s on 4 vCPUs (AMD EPYC).", "single points in four functionals, with PBE0's charges and bond orders, in the DFT code (8 atoms): 23 s on 4 vCPUs (AMD EPYC).", "PBE0 single points without and with spin–orbit coupling, in the DFT code, 4 runs (47 to 55 atoms): 65 to 87 s each on 16 vCPUs (AMD EPYC).", "PBE0 single points without and with spin–orbit coupling, in the DFT code (8 atoms): 4 s on 4 vCPUs (AMD EPYC).", "search for the saddle point, with the learned potential OrbMol-v2 (55 atoms): 3,411 s on 4 vCPUs (AMD EPYC).", "PBE0-D3(BJ) saddle search and vibrations, in the DFT code (55 atoms): 945 s on 32 vCPUs (AMD EPYC).", "ωB97M-V saddle search, relaxations and vibrations, in the DFT code (55 atoms): 317 s on one H200."]}